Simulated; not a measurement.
{"formula": "Nb1.5V0.5CAs", "space_group": "P6_3/mmc", "property": "random alloy", "of": {"alloy": "(Nb1-xVx)2CAs", "x": 0.25}, "method": {"name": "r²SCAN on a special quasirandom cell of 64 atoms, at 0 K and without the entropy of mixing", "program": "The DFT code, and icet 4.0 for the arrangement", "known_error": "We have no test on such alloys, and in our tests on eight alloys of two metals, the mixing energy missed the measured or fitted one by 17 meV per atom on average, and by 48 in Cu–Au."}, "notes": ["Neither end member was found to have moments, and the cell was calculated without spin.", "The distances are means over each shared site's 3 nearest atoms.", "The formation energy is relative to bcc Nb, bcc V, graphite and black As (not its usual form)."], "structure": {"cell": {"a": 3.291, "c": 11.762}, "sites": [[{"Nb": 0.75, "V": 0.25}, "4f", "1/3", "2/3", 0.5934], ["C", "2a", 0, 0, 0], ["As", "2c", "1/3", "2/3", 0.25]], "relaxed_in": "r²SCAN", "starting_structure": "one between the relaxed Nb2CAs and V2CAs, both begun in the structure of Nb2CAs, which is a calculated one from the Materials Project"}, "values": {"mixing_energy_meV_per_atom": 27.1, "interaction_parameter_eV_per_shared_site": 0.289, "formation_energy_eV_per_atom": -0.692, "density_g_per_cm3": 7.58, "volume_Å3_per_atom": 13.79, "volume_above_vegards_law_percent": 0.7, "mean_nearest_neighbour_distances_Å": {"Nb–C": 2.22, "V–C": 2.12}}, "ground_state": {"method": "r²SCAN", "program": "dft", "energy_above_hull_meV_per_atom": 45}, "notes_on_the_results": {"notes": ["Among measured and predicted phases the hull is of Nb3CAs2 (P6_3/mmc), V6C5 (P3_112) and C, and lies 18 meV per atom below the end members in this structure, from which the mixing energy is taken.", "The mixing energy takes the end members on the cell's own k-points, and would be 27.3 meV per atom with them on their usual meshes. In our tests on small cells of metals, the k-points left errors of up to 4 meV per atom in the mixing energy.", "The structure is the supercell's average, in Nb2CAs's symmetry, and the atoms lie up to 0.13 Å from its sites. A learned potential took the relaxation's first steps, and DFT finished it."]}, "run_times": {"this_property": ["r²SCAN single point, 5 runs (8 atoms): from 6 s (363 k-points, light settings) to 11 s (363 k-points, spin-polarised, light settings) on 4 vCPUs (AMD EPYC), summing to 44 s.", "r²SCAN relaxation (8 atoms, 484 k-points, 5 steps): 13 s on 4 vCPUs (AMD EPYC).", "r²SCAN single point with band energies (8 atoms, 576 k-points, bands at 184 k-points): 19 s on 4 vCPUs (AMD EPYC).", "The learned potential PET-OMat, first guess at the structure, which DFT may not use (8 atoms): 8 s on 4 vCPUs (Intel Xeon).", "r²SCAN single point, 12 runs (8 atoms): from 8 s (484 k-points, light settings) to 41 s (960 k-points) on 4 vCPUs (AMD EPYC), summing to 3.1 min.", "r²SCAN single point, 3 runs: from 10 s (16 atoms, 288 k-points, spin-polarised, light settings) to 2.8 min (64 atoms, 120 k-points) on 16 vCPUs (AMD EPYC), summing to 3.1 min.", "r²SCAN relaxation (8 atoms, 576 k-points, 6 steps): 13 s on 4 vCPUs (AMD EPYC).", "r²SCAN relaxation (64 atoms, 60 k-points, 4 steps): 3.4 min on 16 vCPUs (AMD EPYC).", "r²SCAN single point with band energies (8 atoms, 676 k-points, bands at 204 k-points): 12 s on 4 vCPUs (AMD EPYC).", "The learned potential PET-MAD, relaxations of the shaken end members, with the choice of their supercell (64 atoms): 21 s on 4 vCPUs (Intel Xeon).", "icet and the learned potential PET-MAD, search for a special quasirandom structure, and its relaxation to start DFT from (64 atoms): 21 s on 4 vCPUs (Intel Xeon).", "Together these used 2.1 vCPU-hours.", "Its runs, timed or not, include those on its pure end members."]}}